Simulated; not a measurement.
{"formula": "LaIrZn2", "space_group": "Cmcm", "property": "plasma frequency and Fermi velocity", "method": {"name": "r²SCAN", "program": "The DFT code and BoltzTraP2 26.3.1", "known_error": "In our tests on 28 metals, its plasma frequencies missed the measured ones by 13% in the median and were mostly too high, most of all in the magnets Fe and FeSn, at 1.7 and 2.6 times the measured."}, "notes": ["BoltzTraP2 interpolated the bands from 4167 irreducible k-points. The sums over the Fermi surface are at 300 K, without spin–orbit coupling. The plasma frequency is Drude's, unscreened. All electrons are taken to have one mean free path λ, which isn't calculated. Correlations that make electrons heavier are left out."], "caution": "The crystal's structure or ground state is in some doubt; see the notes after the results.", "values": {"plasma_frequency_eV": 3.94, "rms_fermi_velocity_1e5_m_per_s": 4.77, "resistivity_times_mean_free_path_1e-16_ohm_m2": 16.5, "lowest_plasma_frequency_eV": 2.48, "highest_plasma_frequency_eV": 4.7, "resistivity_times_mean_free_path_along_best_axis_1e-16_ohm_m2": 11.7, "resistivity_times_mean_free_path_along_worst_axis_1e-16_ohm_m2": 37.3}, "structure": {"cell": {"a": 4.151, "b": 10.057, "c": 7.59}, "sites": [["La", "4c", 0, 0.0636, 0.25], ["Ir", "4c", 0, 0.7893, 0.25], ["Zn", "8f", 0, 0.3427, 0.0523]], "relaxed_in": "r²SCAN", "starting_structure": "a calculated one from the Alexandria database"}, "ground_state": {"method": "r²SCAN", "program": "dft", "energy_above_hull_meV_per_atom": 18, "magnetic_order": "none"}, "notes_on_the_results": {"notes": ["The plasma frequency is 4.70 eV along a, 4.29 along c and 2.48 along b, with a root mean square of 3.94. On their own k-mesh, these sums have 0.52 states per eV and atom at the Fermi level.", "The resistivity times λ is 11.7 × 10⁻¹⁶ Ω m² along a, 14.5 along c and 37.3 along b, with a harmonic mean of 16.5.", "The remaining notes are on the crystal's structure and ground state.", "The crystal lies 18 meV per atom above another structure of this formula, one from Alexandria in space group Pnma."]}, "run_times": {"this_property": ["r²SCAN single point with band energies (8 atoms, 288 k-points, bands at 90 k-points): 21 s on 4 vCPUs (AMD EPYC).", "r²SCAN single point with band energies, 9 runs (8 atoms, 288 k-points): from 10 s (bands at 320 k-points) to 46 s (bands at 2,083 k-points) on 16 vCPUs (AMD EPYC), summing to 3.1 min.", "BoltzTraP2, band interpolation and Boltzmann transport, 4 runs (8 atoms, 4 bands): from 4 s (571 irreducible k-points) to 12 s (1,540 irreducible k-points) on 4 vCPUs (AMD EPYC), summing to 27 s.", "BoltzTraP2, band interpolation and Boltzmann transport (8 atoms, 4 bands, 4,167 irreducible k-points): 51 s on 32 vCPUs (Intel Xeon).", "Together these used 80 vCPU-minutes."]}}